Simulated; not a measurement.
{"formula": "BaNiF4", "space_group": "Cmc2_1", "property": "the electronic and static permittivities, Born charges and optical vibrations at Γ", "method": {"name": "the dielectric response, starting from the crystal as relaxed in HSE06", "program": "our DFT code", "as_run": ["Our DFT code calculated the response to a field and the vibrations at Γ by perturbation theory in HSE06, for the relaxed crystal, in its magnetic order and averaged over that order's domains. The force constants come from a coarser k-mesh than usual, on which soft polar vibrations come out too soft."], "in_general": "Perturbation theory gives the electronic permittivity and, except in most magnets, the Born charges. Where it can't take the ground state's functional, another stands in. Harmonic vibrations give the ions' part. Against measurements, r²SCAN's electronic permittivity was typically 5% off (HSE06's 2%), at worst 31% high or 66% low, and the top frequency 3%. Across 120 crystals, r²SCAN's static permittivity was typically 4% off below 20, and 21% above. Our DFT code gives the electrons' response and force constants. A repeat uses VASP. Our own scripts take slopes where runs give only forces or Berry phases, impose symmetry and sum rules, find the modes, and apply Gonze and Lee's formulas."}, "caution": "Some of these results are doubtful; see the notes after them.", "structure": {"cell": {"a": 4.154, "b": 14.7, "c": 5.845}, "sites": [["Ba", "4a", 0, 0.148, 0], ["Ni", "4a", 0, 0.414, 0.0431], ["F", "4a", 0, 0.0809, 0.5523], ["F", "4a", 0, 0.3024, 0.2348], ["F", "4a", 0, 0.3372, 0.7685], ["F", "4a", 0, 0.4726, 0.3598]], "relaxed_in": "HSE06", "starting_structure": "a measured one from the Crystallography Open Database"}, "values": {"electronic_permittivity": null, "static_permittivity": null, "refractive_index": null, "birefringence": null, "lowest_optical_vibration_at_Γ_in_cm⁻¹": null, "highest_vibration_at_Γ_without_the_longitudinal_shift_in_cm⁻¹": null, "highest_vibration_at_Γ_with_the_longitudinal_shift_in_cm⁻¹": null}, "notes_on_the_results": {"notes": ["Our DFT code calculated the response to a field and the vibrations at Γ by perturbation theory in HSE06, for the relaxed crystal, in its magnetic order and averaged over that order's domains. The force constants come from a coarser k-mesh than usual, on which soft polar vibrations come out too soft.", "This tool's values are printed only as calculated, and are too unsure to count as results. It has a soft vibration that may be polar, which may need a finer k-mesh than is used for a cell of this size.", "Electronic permittivity ε∞, with the ions held: 2.42 along a, 2.29 along b and 2.38 along c, with a mean of 2.36. Well below the gap and above the vibrations, the mean gives a refractive index of 1.536, and the birefringence is 0.042.", "Born charges in e, as means over directions: Ba +2.65 (principal values +2.31, +2.78 and +2.85), Ni +2.13, F1 −1.18 (principal values −1.75, −1.04 and −0.76), F2 −1.22, F3 −1.21 (principal values −1.47, −1.22 and −0.94), F4 −1.16 (principal values −1.62, −0.93 and −0.92). For a shift and a field along c they are +2.67, +2.21, −1.01, −1.18, −1.42 and −1.27.", "The static permittivity is too unsure to count as a result. It rests on a soft polar vibration, at about 47 cm⁻¹, which may need a finer k-mesh than this calculation has. As calculated, the static permittivity would be 8.12 along a, 17.1 along b and 8.26 along c, with a mean of 11.2. The polar vibrations' mean frequency, weighted by what each adds and taken over inverse squares, is only roughly 67 cm⁻¹.", "Optical vibrations at Γ, without the longitudinal shift, run from 47 to 487 cm⁻¹, and number 33. The lowest one's kinetic energy is 58% Ba and 32% F, and the highest one's 96% F. With the field that a long polar wave brings, the highest frequency in any direction is 505 cm⁻¹, and that vibration's kinetic energy is 83% F and 16% Ni."], "on_the_method": {"caveats": ["This tool's values are printed only as calculated, and are too unsure to count as results. It has a soft vibration that may be polar, which may need a finer k-mesh than is used for a cell of this size.", "The static permittivity is too unsure to count as a result. It rests on a soft polar vibration, at about 47 cm⁻¹, which may need a finer k-mesh than this calculation has."]}}, "run_times": {"this_calculation": ["Our DFT code, HSE06 DFPT Γ-point phonons with their ground state (24 atoms, 12 k-points, spin-polarised): 2.1 h on 32 vCPUs (Intel Xeon).", "Our DFT code, HSE06 single point (24 atoms, 8 k-points, spin-polarised): 63 s on 16 vCPUs (AMD EPYC).", "Our DFT code, HSE06 DFPT permittivity and Born charges with their ground state (24 atoms, 8 k-points, spin-polarised): 20 min on 32 vCPUs (Intel Xeon).", "Together these used 78 vCPU-hours."]}}